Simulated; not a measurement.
{"material": "amorphous Zn₇₄Si₁₄W₁₂ oxide", "nominal_atomic_percent": {"O": 57.98, "Si": 5.88, "W": 5.04, "Zn": 31.09}, "how_its_cells_were_made": "The learned potential PET-MAD-S 1.6 cooled 6 melts of about 100 atoms (starting temperature 2300 to 2600 K) at 50 to 57 K/ps, with its pressure corrected to DFT's, to 45% of their starting temperature, and then to 300 K in a few ps. VASP, in r²SCAN+rVV10 without spin, then relaxed each glass's atoms and volume at 0 K. Springs kept the hot anions from pairing. So fast a quench leaves more disorder than a real glass has, and the composition may really crystallise or unmix.", "cell": "Number 1 of 6. One cell's values scatter about the glass's.", "atoms_in_the_cell": {"O": 58, "Si": 6, "W": 5, "Zn": 31}, "structure": {"method": "A learned potential's quench, last relaxed in r²SCAN+rVV10 by our DFT code.", "cubic_cell_side_angstrom": 10.705, "positions_angstrom": {"O": [[4.23, 7.19, 8.61], [8.58, 4.8, 6.51], [5.01, 6.04, 3.78], [5.93, 8.92, 9.76], [4.01, 5.06, 5.91], [3.01, 1.23, 2.25], [7.67, 0.9, 10.35], [2.75, 6.98, 1.83], [7.04, 7.04, 8.06], [6.33, 4.28, 5.45], [2.06, 1.16, 9.32], [4.2, 2.25, 6.87], [1.5, 9.17, 9.09], [3.96, 3.75, 9.42], [8.27, 6.31, 0.83], [2.75, 0.51, 4.75], [1.99, 7.11, 4.53], [2.55, 4.23, 1.48], [6.82, 9.95, 4.03], [9.87, 8.08, 3.27], [0.15, 4.9, 10.69], [7.61, 2.41, 4.15], [9.57, 10.7, 8.91], [0.07, 2.51, 2.18], [4.25, 9.67, 3.35], [5.05, 1.3, 9.47], [0.65, 0.88, 6.85], [4.52, 3.35, 3.81], [6.5, 3.51, 9.04], [0.99, 9.0, 6.05], [10.34, 6.68, 5.76], [9.16, 8.61, 7.14], [4.91, 7.99, 6.27], [9.72, 2.79, 9.34], [5.57, 6.02, 0.49], [9.28, 0.25, 4.79], [9.62, 6.23, 8.5], [2.34, 6.0, 10.0], [0.2, 10.66, 0.45], [9.92, 3.29, 4.79], [1.23, 3.64, 7.65], [6.02, 8.33, 2.05], [3.59, 10.18, 7.88], [8.09, 3.34, 1.39], [1.85, 3.49, 4.92], [1.69, 9.78, 2.63], [3.31, 9.93, 10.66], [8.62, 8.77, 10.66], [5.45, 2.99, 0.79], [8.74, 0.29, 1.88], [6.34, 9.73, 7.22], [5.85, 0.29, 1.75], [8.25, 5.22, 3.6], [0.54, 7.46, 0.7], [7.63, 7.13, 5.53], [1.86, 6.63, 7.04], [0.4, 5.56, 2.51], [7.07, 1.72, 7.06]], "Si": [[4.95, 4.67, 4.64], [1.09, 7.42, 5.85], [2.65, 10.33, 9.22], [5.25, 2.86, 9.89], [2.93, 10.63, 3.25], [5.77, 9.75, 2.77]], "W": [[5.68, 8.18, 8.08], [8.83, 6.91, 6.86], [8.22, 4.05, 4.87], [1.62, 5.71, 1.0], [9.11, 10.47, 10.65]], "Zn": [[2.23, 7.46, 8.72], [3.79, 6.97, 5.17], [9.81, 3.4, 0.61], [4.27, 5.62, 9.85], [6.47, 8.64, 5.37], [3.42, 2.32, 5.08], [5.19, 10.5, 10.7], [8.93, 9.65, 3.34], [0.22, 1.41, 8.7], [2.26, 10.42, 6.44], [0.53, 2.56, 6.03], [3.94, 2.95, 2.0], [9.28, 6.49, 2.47], [9.71, 6.88, 10.34], [7.98, 2.14, 8.77], [4.68, 6.82, 2.05], [7.01, 4.77, 0.86], [0.79, 3.9, 3.39], [9.37, 1.67, 3.26], [5.3, 0.67, 7.57], [7.58, 0.88, 5.43], [1.55, 9.08, 0.57], [1.06, 7.92, 2.99], [5.86, 3.35, 7.13], [1.22, 1.15, 1.52], [10.11, 10.15, 6.38], [2.19, 4.79, 6.41], [6.89, 7.66, 0.4], [10.57, 4.51, 8.74], [7.1, 1.74, 1.45], [2.83, 2.65, 8.28]]}}, "density": {"method": "The volume that VASP's r²SCAN+rVV10 gave after the learned potential's quench.", "known_error": "It was 4% from the measured density (root mean square) in 45 oxide glasses and dense films.", "g_per_cm3": 5.47}, "thermal_conductivity": {"method": "Calculated by the harmonic theory of Allen and Feldman, in r²SCAN+rVV10 without spin, by our plane-wave PAW DFT code. That relaxed the cell's atoms again at its volume, to 0.003 eV/Å, and found its force constants by perturbation theory, at 500 eV and Γ. They were interpolated to 4×4×4 wavevectors, with the long-ranged forces of the Born charges. A mode's diffusivity sums its couplings to the others by the heat flux, and we gave that sum's delta function a Gaussian's standard deviation of 1 meV, which is four spacings of the lower half of the modes. The modes have Bose–Einstein statistics, and the structure is frozen at every temperature. Anharmonicity, the long free paths of sound waves, any electrons' heat and a film's interfaces are left out.", "known_error": "It usually reads low, and it failed its check on films. For about 55 bulk oxide glasses at room temperature, it gave a median 0.8 of the measured value, and 0.65 to 1.1 for eight in ten. About a quarter of those were measured as diffusivities, which we multiplied by our own heat capacities. For 19 oxide and nitride films the median was 0.8 too, but that range was 0.5 to 1.6, and it predicted the changes between one laboratory's films no better than assuming none. In–Zn and In–Ga–Zn oxides read 0.45 to 0.75, and no oxide of Hf or Zr could be checked. Other temperatures are nearly unchecked, and the cold values can be much lower still, as Si₃N₄'s was at 100 K.", "at_300_k_w_per_m_k": 0.663, "along_x_y_and_z_at_300_k_w_per_m_k": [0.687, 0.676, 0.626], "by_temperature_w_per_m_k": {"100 K": 0.399, "150 K": 0.507, "200 K": 0.579, "250 K": 0.628, "300 K": 0.663, "400 K": 0.708, "500 K": 0.733, "600 K": 0.749}}, "dielectric_response": {"method": "Perturbation theory in r²SCAN+rVV10 by our DFT code, on a shifted 2×2×2 mesh, with the ions' part from the harmonic modes at Γ. One soft mode can dominate that part in a cell.", "known_error": "These weren't themselves checked against measurements. In 356 oxide cells both constants were a median 2% above those of a method in VASP, whose static constant erred by about 25% against measured oxides. That one was 1.6 to 1.8 times too high for five of nine films with much La or Zr, and only 0.4 to 0.6 of the four highest measured constants, those of Nb₂O₅, SrTa₂O₆, LaLuO₃ and a bismuth borate.", "electronic_dielectric_constant": 3.75, "static_dielectric_constant": 12.2, "mean_born_charges_e": {"O": -1.99, "Si": 3.2, "W": 5.79, "Zn": 2.17}}, "run_times": ["r²SCAN+rVV10 relaxation, perturbation theory with a field and Allen–Feldman sums in our DFT code (100 atoms): 563 s on 16 vCPUs (AMD EPYC)."]}